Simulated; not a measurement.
{"formula": "RbReCl4", "space_group": "Cmcm", "property": "Bader charges", "method": {"name": "r²SCAN+rVV10, with Bader's analysis of the density", "program": "our DFT code", "known_error": "In our tests on over 100 crystals, our DFT code's and VASP's mean charges of an element differed by 0.01 e in the median, and by about 0.3 e at most, in perchlorates, where our DFT code's match a calculation with all the electrons."}, "notes": ["Sites are numbered by element in the order of the structure's list, and are given only where an element's atoms differ by 0.05 e or more.", "A Bader charge is not an oxidation state: in a salt it's usually smaller, and in an alloy it also counts how the atoms share the space.", "Our own script averages the atoms' charges, and gives any maximum of the density on a bond between two like atoms of a non-metal or metalloid to those atoms.", "The values leave out spin–orbit coupling.", "The remaining notes are on the crystal's structure and ground state.", "The gap of a halide in r²SCAN+rVV10 is typically 25 to 35% too narrow, by our tests."], "values": {"mean_charges_e": {"Rb": 0.88, "Re": 1.34, "Cl": -0.55}, "charges_of_unlike_sites_e": {"Cl1": -0.71, "Cl2": -0.47, "Cl3": -0.52, "Cl4": -0.69, "Cl5": -0.53, "Cl6": -0.51}, "mean_basin_volumes_Å3": {"Rb": 27.2, "Re": 13.3, "Cl": 28.4}}, "structure": {"cell": {"a": 10.386, "b": 14.893, "c": 11.979}, "sites": [["Rb", "4c", 0, 0.2451, 0.25], ["Rb", "8e", 0.2465, 0, 0], ["Re", "4c", 0, 0.8515, 0.25], ["Re", "8f", 0, 0.2902, 0.6486], ["Cl", "4c", 0, 0.0263, 0.25], ["Cl", "4c", 0, 0.5695, 0.25], ["Cl", "8f", 0, 0.1488, 0.5474], ["Cl", "8f", 0, 0.3766, 0.0384], ["Cl", "8g", 0.2194, 0.8819, 0.25], ["Cl", "16h", 0.2184, 0.3053, 0.6198]], "relaxed_in": "r²SCAN+rVV10", "starting_structure": "a calculated one from the Materials Project"}, "ground_state": {"method": "r²SCAN+rVV10", "program": "our DFT code", "energy_above_hull_meV_per_atom": 46, "magnetic_order": "none"}, "run_times": {"this_property": ["Our DFT code, r²SCAN+rVV10 single point with Bader charges (36 atoms, 48 k-points): 31 s on 16 vCPUs (AMD EPYC)."]}}